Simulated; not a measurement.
{"formula": "C14H10N4", "space_group": "P-1", "property": "electric field gradients and quadrupole couplings", "method": {"name": "r²SCAN+rVV10", "program": "dft", "known_error": "In our tests on 74 crystals, 83 quadrupole couplings of various elements lay typically 10% from the measured ones, and within 25% four times in five, though small ones can be far off."}, "notes": ["The gradients are for atoms at rest. Vzz is the tensor's principal value of largest size. A coupling is the size of eQVzz/h, for the isotope's tabulated quadrupole moment Q (Stone, IAEA, INDC(NDS)-0833, 2021). A site's number counts its element's sites in the structure's order.", "Our tests had no ²H, and no ¹⁴N in a molecule. Where water or a CH₃, NH₃ or NH₄ group turns, a measured coupling is an average, and can be far smaller.", "The remaining notes are on the crystal's structure and ground state.", "In a crystal of molecules, the gap in r²SCAN+rVV10 was typically 35 to 45% narrower than by G₀W₀ in our tests."], "structure": {"cell": {"a": 6.31, "b": 6.607, "c": 7.002, "alpha": 109.9, "beta": 90.33, "gamma": 107.26}, "sites": [["C", "2i", 0.0034, 0.3003, 0.1001], ["C", "2i", 0.1643, 0.1599, 0.7496], ["C", "2i", 0.2297, 0.3158, 0.1123], ["C", "2i", 0.3113, 0.238, 0.9271], ["C", "2i", 0.3453, 0.6004, 0.4657], ["C", "2i", 0.3672, 0.4094, 0.3108], ["C", "2i", 0.4771, 0.6898, 0.6526], ["H", "2i", 0.0741, 0.6456, 0.7617], ["H", "2i", 0.2165, 0.0999, 0.5985], ["H", "2i", 0.2312, 0.6841, 0.4357], ["H", "2i", 0.4845, 0.2417, 0.9196], ["H", "2i", 0.4652, 0.8419, 0.7703], ["N", "2i", 0.0494, 0.8482, 0.251], ["N", "2i", 0.1307, 0.7799, 0.0733]], "relaxed_in": "r²SCAN+rVV10", "starting_structure": "a measured one from the Crystallography Open Database"}, "values": {"sites": {"C1": {"Vzz_1e21_V_per_m2": 2.96, "asymmetry": 0.43}, "C2": {"Vzz_1e21_V_per_m2": 3.39, "asymmetry": 0.55}, "C3": {"Vzz_1e21_V_per_m2": 3.48, "asymmetry": 0.26}, "C4": {"Vzz_1e21_V_per_m2": 3.66, "asymmetry": 0.04}, "C5": {"Vzz_1e21_V_per_m2": 3.06, "asymmetry": 0.13}, "C6": {"Vzz_1e21_V_per_m2": 2.56, "asymmetry": 0.46}, "C7": {"Vzz_1e21_V_per_m2": 3.0, "asymmetry": 0.12}, "H1": {"Vzz_1e21_V_per_m2": 2.79, "asymmetry": 0.07, "isotope": "2H", "quadrupole_coupling_size_MHz": 0.193, "highest_NQR_line_MHz": 0.148}, "H2": {"Vzz_1e21_V_per_m2": 2.67, "asymmetry": 0.07, "isotope": "2H", "quadrupole_coupling_size_MHz": 0.185, "highest_NQR_line_MHz": 0.141}, "H3": {"Vzz_1e21_V_per_m2": 2.69, "asymmetry": 0.08, "isotope": "2H", "quadrupole_coupling_size_MHz": 0.186, "highest_NQR_line_MHz": 0.143}, "H4": {"Vzz_1e21_V_per_m2": 2.61, "asymmetry": 0.05, "isotope": "2H", "quadrupole_coupling_size_MHz": 0.181, "highest_NQR_line_MHz": 0.137}, "H5": {"Vzz_1e21_V_per_m2": 2.84, "asymmetry": 0.07, "isotope": "2H", "quadrupole_coupling_size_MHz": 0.196, "highest_NQR_line_MHz": 0.151}, "N1": {"Vzz_1e21_V_per_m2": -10.9, "asymmetry": 0.02, "Vzz_axis": "at 49° to its shortest bond (to C)", "isotope": "14N", "quadrupole_coupling_size_MHz": 5.41, "highest_NQR_line_MHz": 4.09}, "N2": {"Vzz_1e21_V_per_m2": -10.9, "asymmetry": 0.05, "Vzz_axis": "at 49° to its shortest bond (to C)", "isotope": "14N", "quadrupole_coupling_size_MHz": 5.39, "highest_NQR_line_MHz": 4.12}}}, "ground_state": {"method": "r²SCAN+rVV10", "program": "dft", "energy_above_hull_meV_per_atom": 289, "magnetic_order": "none"}, "notes_on_the_results": {"notes": ["By Löwdin's projections, N1's p orbital along the axis of Vzz holds 1.58 electrons, and the two across it 1.08 each on average; N2's p orbital along the axis of Vzz holds 1.59 electrons, and the two across it 1.08 each on average. These counts move charge from anions to cations, so they compare only between sites with like neighbours, and to about 0.03 electron. In our tests such counts followed large changes of a gradient, but not always those of about 10%.", "The remaining notes are on the crystal's structure and ground state.", "Its volume ends 6% smaller than in the measured structure from which it began. The calculation leaves out thermal and zero-point expansion."]}, "run_times": {"this_property": ["r²SCAN+rVV10 single point with electric field gradients (28 atoms, 150 k-points): 16 s on 16 vCPUs (Intel Xeon).", "r²SCAN+rVV10 single point (28 atoms, 150 k-points): 12 s on 16 vCPUs (AMD EPYC).", "Together these used 7.5 vCPU-minutes."]}}